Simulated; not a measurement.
{"formula": "Li3NdSe3", "space_group": "R-3", "property": "band gap", "method": {"name": "HSE06, without phonons or spin–orbit coupling", "program": "our DFT code", "known_error": "In our tests on six semiconductors with 4f electrons in the core, HSE06's gap was narrower than the measured one, mostly an edge of absorption, by 0.35 eV on average and by up to 0.6."}, "notes": ["HSE06's band edges were sought on its k-mesh, at points where the ground state's bands lie at or near their edges, and where its own levels pointed to a narrower gap. So a place that symmetry doesn't fix is usually taken from those bands, and is only rough.", "Real 4f levels can lie within the gap, and absorb light below it.", "Coordinates of k are in the reciprocal axes of the conventional cell.", "The remaining notes are on the crystal's structure and ground state.", "Nd is calculated as trivalent, with its 4f electrons held in the core, so their moment and levels are left out. Its PAW file is pslibrary's, regenerated with an added f projector that was set by agreement with VASP."], "values": {"band_gap_eV": 3.21, "gap_type": "indirect", "valence_top_at": "Γ", "conduction_bottom_at": "zone-boundary point k = (0.5, 0, 0.5)", "least_direct_gap_eV": 3.55, "least_direct_gap_at": "near k = (0.43, 0, 0)"}, "structure": {"cell": {"a": 7.404, "c": 20.652}, "sites": [["Li", "18f", 0.0085, 0.3104, 0.1224], ["Nd", "6c", 0, 0, 0.3338], ["Se", "18f", 0.0035, 0.3596, 0.915]], "relaxed_in": "r²SCAN", "starting_structure": "a calculated one from the Alexandria database"}, "ground_state": {"method": "r²SCAN", "program": "our DFT code", "energy_above_hull_meV_per_atom": 14, "band_gap_eV": 2.76, "magnetic_order_without_4f_moments": "none"}, "run_times": {"this_property": ["Our DFT code, HSE06 single point with band energies (14 atoms, 3×3×3 k-mesh, bands at 4 k-points): 59 s on 16 vCPUs (AMD EPYC)."]}}